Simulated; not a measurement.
{"formula": "Hf2ZrS6", "space_group": "C2/m", "property": "band gap", "method": {"name": "HSE06, without phonons or spin–orbit coupling, but for the values that name the coupling", "program": "dft", "known_error": "In our tests on 150 semiconductors to which it gave 1 to 4 eV, HSE06 missed the measured gap by 0.3 eV on average, and was up to about 1 eV too narrow in ionic ones."}, "notes": ["HSE06's band edges were sought on its k-mesh, at points where the ground state's bands lie at or near their edges, and where its own levels pointed to a narrower gap. So a place that symmetry doesn't fix is usually taken from those bands, and is only rough.", "The change that spin–orbit coupling makes to the gap is from HSE06 made self-consistent with it.", "Coordinates of k are in the reciprocal axes of the conventional cell."], "structure": {"cell": {"a": 15.978, "b": 3.648, "c": 7.338, "beta": 103.73}, "sites": [["Hf", "4i", 0.3328, 0, 0.6663], ["Zr", "2a", 0, 0, 0], ["S", "4i", 0.1654, 0, 0.0913], ["S", "4i", 0.1691, 0, 0.5766], ["S", "4i", 0.4965, 0, 0.7533]], "relaxed_in": "r²SCAN+rVV10", "starting_structure": "a calculated one from the Alexandria database"}, "values": {"band_gap_eV": 1.69, "gap_type": "indirect", "valence_top_at": "near k = (0, 0.12, 0)", "conduction_bottom_at": "zone-boundary point k = (1, 0, 0)", "least_direct_gap_eV": 1.83, "least_direct_gap_at": "near k = (0.32, 0.01, 0.09)", "band_gap_with_spin_orbit_eV": 1.68, "least_direct_gap_with_spin_orbit_eV": 1.81}, "ground_state": {"method": "r²SCAN+rVV10", "program": "dft", "energy_above_hull_meV_per_atom": 8, "band_gap_eV": 1.18, "band_gap_with_spin_orbit_eV": 1.17, "magnetic_order": "none"}, "notes_on_the_results": {"notes": ["The remaining notes are on the crystal's structure and ground state.", "Another structure of this formula, one from our own calculations in space group P-31m, lies 7 meV per atom below the crystal."]}, "run_times": {"this_property": ["HSE06 single point with band energies, 2 runs (9 atoms): 12 s (30 k-points, bands at 2 k-points) and 25 s (80 k-points, bands at 6 k-points) on 16 vCPUs (AMD EPYC).", "HSE06+SOC single point with band energies (9 atoms, 30 k-points, bands at 2 k-points): 3.1 min on 16 vCPUs (AMD EPYC).", "Together these used 60 vCPU-minutes."]}}